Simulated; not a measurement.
{"formula": "BaCa2Si3O9", "space_group": "P-1", "property": "point defect", "of": {"defect": "Ca vacancy", "site": ["Ca", "2i", 0.2749, 0.2208, 0.4891]}, "method": {"name": "HSE06 supercell at one k-point, with the atoms held where r²SCAN left them after a search in PBEsol, and corrected for its size", "program": "VASP 6.6.1, with our DFT code for the band gap and the permittivities, and pydefect 0.10.1 for the correction", "known_error": "This sort of defect wasn't checked systematically, but donors' levels deeper than 0.1 eV were 0.3 eV from measured ones on average, and anion vacancies' 0.5 eV; it binds localised holes less deeply than our study in r²SCAN, by up to 2 eV in the widest gaps."}, "notes": ["VASP then ran HSE06 on six of the defect's structures and on the perfect cell, with the atoms held. Those are the states that were stable in r²SCAN or might become so, and the hybrid hasn't tested any other charge. The valence-band top is the perfect cell's highest level, moved by r²SCAN's step from its k-point to the true top, and the gap of 6.5 eV is HSE06's by our DFT code.", "Only the nearest neighbours are listed, so longer bonds may be left out.", "The remaining notes are on the crystal's structure and ground state.", "The gap in r²SCAN is typically 20 to 30% too narrow, by our tests."], "caution": "Some of these results are doubtful; see the notes after them.", "values": {"host_band_gap_eV": 6.51, "stable_charges": null, "transition_levels": [{"charges": "+4/0", "above_valence_band_eV": null, "below_conduction_band_eV": null}, {"charges": "0/-1", "above_valence_band_eV": null, "below_conduction_band_eV": null}, {"charges": "-1/-2", "above_valence_band_eV": 1.41, "below_conduction_band_eV": 5.1}]}, "structure": {"cell": {"a": 6.693, "b": 6.759, "c": 9.622, "alpha": 88.28, "beta": 69.79, "gamma": 77.73}, "sites": [["Ba", "2i", 0.1691, 0.4515, 0.1514], ["Ca", "2i", 0.2261, 0.9379, 0.8277], ["Ca", "2i", 0.2749, 0.2208, 0.4891], ["Si", "2i", 0.2306, 0.7351, 0.4809], ["Si", "2i", 0.2917, 0.9413, 0.1951], ["Si", "2i", 0.3766, 0.4036, 0.7764], ["O", "2i", 0.0385, 0.6407, 0.5866], ["O", "2i", 0.138, 0.8618, 0.3548], ["O", "2i", 0.1534, 0.0087, 0.0892], ["O", "2i", 0.2275, 0.601, 0.8755], ["O", "2i", 0.2337, 0.2669, 0.7366], ["O", "2i", 0.337, 0.8729, 0.5557], ["O", "2i", 0.4001, 0.1134, 0.2328], ["O", "2i", 0.4252, 0.5454, 0.3722], ["O", "2i", 0.4826, 0.7298, 0.1242]], "relaxed_in": "r²SCAN", "starting_structure": "a measured one from the Crystallography Open Database"}, "ground_state": {"method": "r²SCAN", "program": "our DFT code", "energy_above_hull_meV_per_atom": 0, "magnetic_order": "none"}, "notes_on_the_results": {"notes": ["Charges from +4 to −2 were calculated, in a supercell of 90 atoms whose images lie 10.5 Å apart. There, at one mean-value k-point, away from Γ, VASP relaxed 50 defect structures with PBEsol, and then, with r²SCAN, the best at each charge that the defect held. A relaxation stops, often at its first step in the second functional, once it is predicted to gain under 4 meV more in the first or 8 meV in the second, and that gain is counted. One that runs out of steps may have up to 50 meV left. The size correction (after Kumagai and Oba) uses a static permittivity of 8.8 to 12.1 by axis. Of two sites it is on the one that is lowest at a charge of −2, by 0.69 eV in PBEsol. Its other charges were started only there, and on another site its levels may differ.", "A hybrid can put a charge's structures and spins in another order than r²SCAN does, and tends to favour bonds between anions. So any other one that r²SCAN had relaxed was to be repeated too, if by r²SCAN's differences of energy it would come within 0.2 eV of being stable in HSE06, within 0.5 eV at a charge that HSE06 hadn't yet run, or within 0.8 eV where it has more such bonds than r²SCAN's choice. One such state at a charge of +1 was left out, since r²SCAN holds its carriers only loosely. It is probably stable all the same. No other came so near.", "As the Fermi level rises through the gap, the defect's charge seems to go from +4 to 0, then −1, then −2. (+4/0) isn't settled: at a charge of +1, its electron might trap itself in so polar a crystal, and no distortion that would trap it was calculated. The charge of 0 may not be stable at all, since the state at a charge of +1 may lie lower. (0/−1) isn't settled, and came out 0.94 eV above the valence-band top and 5.57 eV below the conduction-band bottom. (−1/−2) lies 1.41 eV above the valence-band top and 5.10 eV below the conduction-band bottom.", "Counting from the valence-band top, the study from r²SCAN's energies, in the same gap, has (+4/−1) unsettled at 0.29 eV; (−1/−2) at 2.14 eV. That study's energy at a charge of −1 isn't plain r²SCAN's, whose self-interaction tends to spread a carrier. The trapped hole's energy is taken from its orbital, as calculated in the same structure without that carrier.", "At a charge of −2, its 7 nearest O (at first 2.32 to 2.82 Å away) move by up to 0.4 Å outwards. At a charge of −1, with one unpaired electron and 82% of the atoms' spin on two O, its 7 nearest O (at first 2.32 to 2.82 Å away) move by 0.1 to 0.4 Å outwards. At a charge of 0, its 7 nearest O (at first 2.32 to 2.82 Å away) move by up to 0.4 Å outwards and 0.4 Å inwards, and two O have formed a bond of 1.51 Å. At a charge of +4, one O atom nearby moves 1.6 Å, and then has 2 O at 1.44 to 1.52 Å, while 4 other O atoms move 0.9 to 1.5 Å, and 5 atoms have between them formed 3 O–O bonds of 1.44 to 1.52 Å.", "At a charge of +4, HSE06 leaves a force of 1.1 eV/Å, net of any in the perfect cell, on an atom, so that state might gain up to some tenths of an eV by relaxing. With self-interaction taken out, the study in r²SCAN traps a hole 2.14 eV from the valence-band top, at a charge of −1. Methods can differ by half an eV or more on such a carrier, even on one structure.", "At a charge of +4, +3, +2, +1 and 0 at least one starting structure didn't settle, or rearranged the whole cell, and is left out. At a charge of 0 or above, the vacancy's holes can bond the anions around it in many ways. So further starting structures brought those anions together, or moved one towards the empty site. The most promising new structures, if any, were also relaxed in r²SCAN, and count where it finds them clearly lower. A still lower one isn't ruled out.", "These further numbers aren't settled. By HSE06's own states, at +4, +3, +2, 0, −1 and −2, (+4/0) lies 0.38 eV above the valence-band top. In r²SCAN, a state at a charge of +1 lies 0.43 eV below the two that cross at (+4/−1). That study leaves it out, since it can't put a further, loosely held hole on the same footing as the trapped first one, and the hybrid hasn't tested that charge. That leaves the list of stable charges and the levels (+4/0) and (0/−1) unsettled.", "HSE06 often makes so wide a gap too narrow, by a few tenths of an eV or, in the widest, by over 2 eV, so levels may lie further from one edge or both than is given, and one just inside the true gap may be missed."]}, "run_times": {"this_property": ["Our DFT code, r²SCAN single point (30 atoms, 24 k-points): 13 s on 4 vCPUs (AMD EPYC).", "Our DFT code, HSE06 single point with band energies (30 atoms, 18 k-points, bands at 3 k-points): 3.0 min on 16 vCPUs (AMD EPYC).", "Our DFT code, r²SCAN single point with band energies (30 atoms, 60 k-points, bands at 4 k-points): 13 s on 16 vCPUs (AMD EPYC).", "Our DFT code, r²SCAN DFPT Γ-point phonons, permittivity and Born charges with their ground state (30 atoms, 24 k-points, further k-points of its own for the field's response): 80 s on 16 vCPUs (AMD EPYC).", "pydefect, finite-size charge corrections, 48 runs: 2 to 4 s each on 4 vCPUs, summing to 1.9 min.", "Its runs, timed or not, include those on the perfect crystal, and the semilocal search for the defect's structures."]}}